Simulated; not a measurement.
{"formula": "Zr2Pt2GaSb", "space_group": "I-42d", "property": "dielectric response", "method": {"name": "r²SCAN perturbation theory, at 0 K", "program": "dft"}, "notes": ["In our tests on crystals that have gaps under 1.5 eV and no Pb or Bi, the electronic permittivity was up to 40% off.", "The indices and the reflectance, at normal incidence, hold well below the gap and above the vibrations, and the polarisability is by Clausius and Mossotti's relation. A single permittivity is a mean over directions, and the single index and the reflectance follow from the mean electronic permittivity. The principal indices are listed lowest first, and the birefringence is their spread.", "Tensors have x along a and y in the plane of a and b, and a Born tensor is that of the atom at its site's listed position, with a row for each direction of the field.", "The listed frequencies are harmonic, at Γ and transverse, with each degenerate set given once. Stability away from Γ wasn't calculated.", "The static permittivity is for a cell that keeps its shape, so it leaves out any part from a piezoelectric strain.", "The values leave out spin–orbit coupling.", "The remaining notes are on the crystal's structure and ground state.", "In an intermetallic compound, boride, carbide or silicide of a transition metal, the gap in r²SCAN can be too wide as well as too narrow.", "With spin–orbit coupling a gap in r²SCAN is usually too narrow, so it needn't be nearer the real one than the gap without."], "caution": "Some of these results are doubtful; see the notes after them.", "structure": {"cell": {"a": 6.292, "c": 12.567}, "sites": [["Zr", "8c", 0, 0, 0.2446], ["Pt", "8d", 0.2443, 0.25, 0.125], ["Ga", "4a", 0, 0, 0], ["Sb", "4b", 0, 0, 0.5]], "relaxed_in": "r²SCAN", "starting_structure": "a calculated one from the Open Quantum Materials Database"}, "values": {"static_permittivity": 20.2, "electronic_permittivity": 16.1, "ionic_permittivity": 4.1, "refractive_index": 4.01, "principal_refractive_indices": [4.009, 4.009, 4.015], "birefringence": 0.006, "reflectance_below_the_gap": 0.361, "electronic_polarisability_Å3_per_formula_unit": 24.8, "static_permittivity_tensor": [[20.2, 0, 0], [0, 20.2, 0], [0, 0, 20.3]], "electronic_permittivity_tensor": [[16.1, 0, 0], [0, 16.1, 0], [0, 0, 16.1]], "born_charges_e": [{"site": "Zr", "mean": 2.57, "tensor": [[2.81, 0.41, 0], [0.42, 2.36, 0], [0, 0, 2.55]]}, {"site": "Pt", "mean": -3.81, "tensor": [[-3.84, 0, 0], [0, -3.8, -0.1], [0, -0.44, -3.79]]}, {"site": "Ga", "mean": 1.4, "tensor": [[1.44, 0.15, 0], [-0.15, 1.44, 0], [0, 0, 1.33]]}, {"site": "Sb", "mean": 1.07, "tensor": [[1.02, -0.23, 0], [0.23, 1.02, 0], [0, 0, 1.15]]}], "infrared_active_frequencies_cm-1": [99, 100, 117, 122, 133, 140, 164, 167, 169, 195, 201, 206, 230, 236], "permittivity_that_each_adds": [0.08, 0.01, 0.14, 0.03, 0.0, 0.01, 1.3, 0.38, 0.35, 1.08, 0.51, 0.01, 0.0, 0.22], "other_optical_frequencies_cm-1": [109, 114, 114, 136, 138, 171, 201, 201, 229], "highest_polar_longitudinal_frequency_cm-1": 239}, "ground_state": {"method": "r²SCAN", "program": "dft", "energy_above_hull_meV_per_atom": 0, "magnetic_order": "none"}, "notes_on_the_results": {"notes": ["The k-mesh may be coarse for the vibrations. It wasn't refined further, since a small error in their forces would change the static permittivity by under 4%.", "The least direct gap is only 1.21 eV in r²SCAN, whose gaps are usually too narrow, so the electronic permittivity and the figures that grow with it may be too large. In our tests r²SCAN's ε∞ was 7% above measurement in GaAs, but 29% in Cu₂O, whose band edge has d states.", "Of the 4.10 that the ions add to the mean permittivity, 1.30 comes from the vibration at 164 cm⁻¹ (kinetic energy 41% Ga, 31% Pt and 27% Sb), 1.08 from that at 195 cm⁻¹ (71% Zr, 16% Pt and 11% Ga) and 0.51 from that at 201 cm⁻¹ (69% Zr, 18% Pt and 13% Ga). The lowest vibration that adds 0.1 or more is at 117 cm⁻¹ (76% Pt and 19% Sb), and adds 0.14. The polar vibrations' mean frequency, weighted by what each adds and taken over inverse squares, is 175 cm⁻¹. That leaves out those under 117 cm⁻¹, which together add only 0.08.", "The lowest optical vibration's kinetic energy is 87% Pt, and the highest one's 73% Zr and 17% Sb."], "on_the_method": {"known_error": "In our tests against measurements, in r²SCAN, electronic permittivities over 5, in transition metals' compounds, were typically 16% too high (12 crystals), and static ones from 20 to 40 were 16% off (20, mostly measured at room temperature)."}}, "run_times": {"this_property": ["r²SCAN DFPT Γ-point phonons, permittivity and Born charges with their ground state (12 atoms, 5×5×5 k-mesh, further k-points of its own for the field's response): 69 s on 16 vCPUs (AMD EPYC)."]}}